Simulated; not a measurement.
{"material": "amorphous SiO₂/largely crystalline HfO₂ with an oxide layer of 50% Dy and 50% W", "family": "dipole layers between amorphous silica and largely crystalline hafnia", "design": {"dopant": "Dy", "codopant": "W", "share": 50}, "added_cations_1e14_per_cm2": {"Dy": 3.63, "W": 3.63}, "method": "Learned potentials made this structure. NEP89 quenched the two films, and PET-MAD relaxed them, and then, with every mass set to 25 u, melted the middle of the stack at 5000 K, held it at 3200 K for 4.5 ps, cooled it to 1400 K in 9 ps and then to 100 K, and relaxed it. r²SCAN in our DFT code at 500 eV (PAW, Γ point, dipole correction) then relaxed it for up to 12 steps, towards 0.12 eV/Å. Atoms tagged 0 stayed where the potentials put them, and those tagged 2 moved as one body. The undoped stacks' and crystalline oxides' values were calculated beforehand in our DFT code, with the same PAW files. A threshold shift is the vacuum step of a blank, which is the same stack with a layer of HfO₂, less this stack's. The learned potential is poor for open 4f shells, so it melted Y in place of Dy, and only the DFT relaxation tells the two apart. There Dy is trivalent, with its 4f electrons held in the core, so their levels are left out of the gap.", "check_against_measurements": "This method missed its check: for six elements, differences between mean shifts were 0.32 V off, where 0.25 was allowed and predicting no change gives 0.44. That supports a large change's direction, and not its size. The other quantities are unchecked. Measured with Dy alone, in other stacks: about −0.25 V from a 1 nm cap, of which an unknown share reached the interface (Van Elshocht et al., Journal of Vacuum Science and Technology B 27, 209, 2009). No measured shift was compared for W.", "limits": "There is no silicon channel, gate metal or fixed charge, and the layer was put at the interface by hand. The potentials have no explicit long-range electrostatics. PET-MAD's energies favour large dipoles more than r²SCAN's do, so it probably exaggerates differences between layers. The slab's free faces can set its gap. The melt's height is fixed by an assumed volume for each oxide, which the added thickness mostly repeats.", "note": "This is one small glass. Its step scatters from glass to glass by 0.6 to 1.2 V, depending on the layer, so only the mean of many is a prediction. A state's shares are as our DFT code divides it among the atoms, and another division would give other shares.", "caution": "Some of these results are doubtful; see the notes after them.", "zero_of_the_shifts": "The blank only adds HfO₂ to HfO₂, which should shift nothing, yet its vacuum step lies 0.26 ± 0.05 V from that of the stack with no layer, for an unknown cause. So the zero of these shifts is unsure by about that much, and those from the blank were mostly more negative than the measured ones.", "threshold_shift_of_all_cells_V": {"mean": -0.297, "standard_error": 0.073, "cells": 128, "mean_from_the_stack_with_no_layer": -0.032}, "r2SCAN": {"vacuum_step_hafnia_less_silica_eV": -0.86, "slab_gap_eV": 3.175, "highest_filled_state_shares": {"Si": 0.0, "O": 0.95, "Hf": 0.05, "Dy": 0.0, "W": 0.0}, "lowest_empty_state_shares": {"Si": 0.0, "O": 0.38, "Hf": 0.08, "Dy": 0.01, "W": 0.53}, "threshold_shift_V": -0.68, "largest_force_left_eV_per_angstrom": 0.134, "dopants": {"Dy": {"effective_coordination_number": 4.88, "oxygen_bond_angstrom": 2.241, "share_of_its_oxygens_on_Si": 0.4, "share_of_its_oxygens_on_Hf": 0.35}, "W": {"effective_coordination_number": 4.41, "oxygen_bond_angstrom": 1.824, "share_of_its_oxygens_on_Si": 0.11, "share_of_its_oxygens_on_Hf": 0.58}}, "Si_O_Si_bridges": 43, "oxygens_on_one_Si": 10, "O_O_bonds": 0}, "structure_from_the_learned_potentials": {"cell_angstrom": [10.5, 10.5, 31.0], "elements": "Si O Si O O O O Si Si Si O Si Si O O O O O Si O O O Si Si O O Si O O Si Si O Si O O O O O Si O O Si O O O O O Si Si O O O O Si Si O O O O O O Si Si O O O O Si O Si O O O Hf Hf O Hf Hf O Hf Hf O O O O O O O O O Hf Hf Hf O O O O O O O Hf Hf Hf Hf O O O O Hf O O O Hf O O Hf O O O O O Hf O O O O O Hf O O O O Hf O Hf Hf Hf Hf O O O O O Hf O O O Dy W O O O W O W Dy O O Dy O O O O W O Dy O O O O", "tags": "11111001000011011001110101010110000100111000010100101100000111001011101122211121121121111122211112121112121211111212221211212212111211111211122111111111111111111111111111", "positions_angstrom": [[5.987, 6.906, 9.613], [8.958, 7.81, 11.459], [1.843, 7.425, 11.556], [0.861, 8.698, 11.572], [7.049, 7.798, 13.359], [4.228, 0.771, 6.396], [3.615, 0.023, 8.751], [0.335, 5.264, 10.057], [8.544, 1.323, 6.512], [1.654, 8.799, 7.016], [7.317, 7.693, 6.493], [6.32, 3.353, 6.548], [8.151, 4.3, 11.352], [7.305, 3.511, 10.235], [10.498, 6.438, 8.937], [6.087, 10.204, 13.994], [1.18, 0.803, 13.209], [3.289, 8.769, 6.847], [4.272, 9.977, 7.366], [6.499, 7.902, 10.767], [9.425, 9.694, 13.15], [6.003, 6.064, 19.248], [1.027, 1.058, 6.227], [6.441, 2.299, 9.616], [3.034, 5.487, 8.413], [5.106, 2.285, 10.543], [7.544, 6.204, 7.136], [9.488, 4.664, 10.57], [8.376, 9.32, 8.376], [2.009, 1.529, 11.935], [4.754, 2.671, 12.08], [3.107, 3.1, 7.522], [0.102, 6.146, 7.358], [7.594, 2.522, 5.963], [7.888, 10.376, 6.096], [5.856, 2.344, 13.27], [9.104, 5.886, 6.829], [1.35, 9.315, 8.558], [9.819, 9.161, 11.657], [7.148, 0.833, 9.886], [1.073, 5.946, 11.374], [2.081, 4.222, 8.057], [1.308, 1.248, 7.833], [0.946, 4.78, 7.05], [2.177, 1.953, 5.449], [1.837, 0.759, 10.495], [8.712, 1.345, 8.156], [6.611, 8.8, 14.565], [7.343, 9.203, 7.096], [6.665, 4.953, 6.556], [3.619, 1.444, 12.514], [1.139, 9.95, 5.969], [9.91, 7.458, 14.468], [3.738, 6.522, 9.381], [8.544, 0.18, 9.28], [5.803, 9.532, 7.488], [6.145, 2.661, 8.027], [0.892, 7.412, 6.708], [7.179, 6.339, 8.715], [8.474, 3.483, 12.672], [1.238, 4.052, 9.437], [9.527, 9.023, 14.631], [2.012, 0.276, 8.944], [4.918, 3.121, 5.711], [2.751, 7.462, 10.23], [10.025, 1.533, 5.867], [9.514, 10.298, 10.52], [7.492, 7.295, 11.901], [4.946, 5.793, 10.24], [3.613, 2.255, 6.222], [4.808, 7.534, 8.658], [7.422, 5.69, 11.815], [2.009, 9.574, 23.702], [9.015, 7.903, 24.832], [0.276, 5.466, 23.224], [2.045, 5.499, 19.711], [9.095, 2.531, 22.119], [7.347, 4.689, 19.857], [9.025, 4.477, 23.729], [2.603, 6.619, 18.136], [5.362, 7.301, 20.682], [7.266, 6.658, 24.96], [4.104, 4.083, 12.294], [7.622, 8.605, 20.117], [5.513, 1.511, 24.406], [10.371, 8.779, 21.23], [9.132, 3.719, 20.347], [9.559, 9.743, 18.59], [0.63, 5.592, 17.476], [5.351, 9.396, 20.859], [3.756, 0.176, 24.239], [7.257, 0.175, 24.251], [5.513, 7.912, 24.826], [1.409, 0.097, 18.645], [3.793, 3.561, 22.15], [1.273, 5.732, 14.922], [2.299, 9.438, 20.99], [3.768, 9.098, 25.542], [1.593, 1.404, 16.387], [9.016, 1.507, 24.422], [0.354, 0.02, 20.447], [4.652, 0.972, 14.488], [3.78, 0.181, 20.55], [3.776, 5.47, 23.222], [3.753, 6.359, 21.425], [2.015, 1.511, 24.404], [0.784, 3.144, 18.609], [2.004, 7.004, 23.025], [0.648, 9.104, 17.487], [3.857, 1.047, 22.412], [6.66, 3.149, 18.566], [5.551, 1.568, 20.376], [2.056, 2.557, 22.597], [5.526, 4.484, 23.719], [7.113, 3.641, 21.826], [0.255, 0.173, 24.249], [5.506, 7.003, 23.02], [3.765, 6.656, 24.963], [3.715, 7.69, 19.4], [0.261, 9.093, 25.551], [8.037, 9.141, 15.396], [7.079, 0.117, 20.513], [7.255, 9.096, 25.551], [4.07, 2.888, 17.788], [2.025, 4.481, 23.721], [0.266, 6.652, 24.969], [7.137, 1.053, 22.386], [7.281, 5.468, 23.222], [0.364, 3.543, 22.145], [0.119, 9.846, 15.518], [3.73, 2.898, 15.118], [5.515, 9.576, 23.69], [2.238, 1.926, 18.313], [8.989, 0.988, 20.648], [0.162, 4.827, 19.411], [9.022, 7.356, 20.962], [5.5, 2.574, 22.631], [2.012, 7.906, 24.831], [6.772, 0.234, 18.475], [1.092, 7.818, 19.03], [0.38, 1.015, 22.332], [9.018, 7.0, 23.024], [9.009, 9.57, 23.705], [1.978, 7.419, 20.909], [5.761, 1.457, 16.334], [0.208, 6.111, 21.242], [3.868, 5.392, 17.188], [2.243, 4.697, 13.074], [10.32, 6.125, 15.852], [8.868, 6.034, 19.294], [1.008, 3.149, 14.463], [6.22, 4.255, 15.762], [5.559, 1.756, 18.123], [4.046, 0.595, 18.573], [4.465, 4.397, 15.797], [7.91, 8.732, 17.826], [1.564, 3.031, 11.896], [2.643, 7.216, 12.916], [7.722, 3.08, 14.508], [9.67, 7.648, 16.949], [5.581, 8.103, 15.567], [7.266, 6.198, 21.354], [2.2, 1.667, 20.473], [0.616, 1.513, 14.863], [2.15, 7.922, 16.606], [3.452, 7.977, 14.846], [9.105, 4.896, 15.562], [3.373, 10.102, 14.785], [4.05, 5.585, 14.567], [9.352, 1.694, 15.108]]}, "structure_after_r2SCAN": {"cell_angstrom": [10.5, 10.5, 31.0], "elements": "Si O Si O O O O Si Si Si O Si Si O O O O O Si O O O Si Si O O Si O O Si Si O Si O O O O O Si O O Si O O O O O Si Si O O O O Si Si O O O O O O Si Si O O O O Si O Si O O O Hf Hf O Hf Hf O Hf Hf O O O O O O O O O Hf Hf Hf O O O O O O O Hf Hf Hf Hf O O O O Hf O O O Hf O O Hf O O O O O Hf O O O O O Hf O O O O Hf O Hf Hf Hf Hf O O O O O Hf O O O Dy W O O O W O W Dy O O Dy O O O O W O Dy O O O O", "tags": "11111001000011011001110101010110000100111000010100101100000111001011101122211121121121111122211112121112121211111212221211212212111211111211122111111111111111111111111111", "positions_angstrom": [[5.967, 6.871, 9.606], [8.906, 7.753, 11.409], [1.778, 7.359, 11.559], [0.806, 8.636, 11.548], [6.962, 7.678, 13.338], [4.228, 0.771, 6.396], [3.615, 0.023, 8.751], [0.287, 5.225, 10.028], [8.544, 1.323, 6.512], [1.654, 8.799, 7.016], [7.317, 7.693, 6.493], [6.32, 3.353, 6.548], [8.126, 4.225, 11.309], [7.196, 3.493, 10.232], [10.498, 6.438, 8.937], [5.988, 10.072, 13.94], [1.09, 0.652, 13.126], [3.289, 8.769, 6.847], [4.272, 9.977, 7.366], [6.456, 7.846, 10.779], [9.333, 9.601, 13.116], [5.624, 5.469, 19.123], [1.027, 1.058, 6.227], [6.393, 2.257, 9.601], [3.034, 5.487, 8.413], [5.028, 2.177, 10.476], [7.544, 6.204, 7.136], [9.43, 4.583, 10.462], [8.376, 9.32, 8.376], [1.897, 1.454, 11.909], [4.664, 2.561, 12.008], [3.107, 3.1, 7.522], [0.102, 6.146, 7.358], [7.594, 2.522, 5.963], [7.888, 10.376, 6.096], [5.751, 2.202, 13.193], [9.104, 5.886, 6.829], [1.35, 9.315, 8.558], [9.765, 9.1, 11.623], [7.14, 0.814, 9.88], [0.994, 5.888, 11.365], [2.081, 4.222, 8.057], [1.308, 1.248, 7.833], [0.946, 4.78, 7.05], [2.177, 1.953, 5.449], [1.769, 0.715, 10.47], [8.712, 1.345, 8.156], [6.527, 8.685, 14.531], [7.343, 9.203, 7.096], [6.665, 4.953, 6.556], [3.505, 1.362, 12.442], [1.139, 9.95, 5.969], [9.756, 7.262, 14.305], [3.729, 6.501, 9.398], [8.544, 0.18, 9.28], [5.803, 9.532, 7.488], [6.145, 2.661, 8.027], [0.892, 7.412, 6.708], [7.179, 6.339, 8.715], [8.464, 3.326, 12.568], [1.238, 4.04, 9.431], [9.421, 8.83, 14.55], [2.012, 0.276, 8.944], [4.918, 3.121, 5.711], [2.726, 7.405, 10.261], [10.025, 1.533, 5.867], [9.496, 10.28, 10.525], [7.459, 7.215, 11.885], [4.936, 5.749, 10.228], [3.613, 2.255, 6.222], [4.786, 7.526, 8.678], [7.433, 5.613, 11.812], [1.622, 8.942, 23.545], [8.628, 7.27, 24.675], [-0.112, 4.834, 23.067], [1.681, 4.958, 19.495], [8.712, 1.948, 21.982], [6.998, 4.114, 19.719], [8.637, 3.844, 23.572], [2.284, 6.106, 17.969], [4.992, 6.701, 20.55], [6.878, 6.025, 24.803], [4.018, 3.977, 12.215], [7.244, 8.024, 19.951], [5.126, 0.878, 24.25], [9.972, 8.182, 21.088], [8.791, 3.214, 20.222], [9.228, 9.194, 18.512], [0.3, 5.141, 17.245], [4.968, 8.8, 20.726], [3.369, -0.457, 24.082], [6.87, -0.458, 24.094], [5.125, 7.279, 24.669], [1.041, -0.37, 18.516], [3.408, 2.936, 22.0], [1.125, 5.547, 14.79], [1.896, 8.842, 20.833], [3.38, 8.465, 25.385], [1.519, 1.136, 16.284], [8.628, 0.874, 24.265], [-0.076, -0.575, 20.3], [4.5, 0.792, 14.387], [3.39, -0.452, 20.394], [3.388, 4.837, 23.065], [3.37, 5.74, 21.266], [1.627, 0.878, 24.247], [0.366, 2.629, 18.446], [1.617, 6.371, 22.868], [0.356, 8.633, 17.394], [3.474, 0.409, 22.261], [6.37, 2.561, 18.509], [5.158, 0.976, 20.271], [1.672, 1.926, 22.448], [5.138, 3.851, 23.562], [6.737, 3.023, 21.669], [-0.133, -0.46, 24.092], [5.119, 6.37, 22.863], [3.378, 6.023, 24.806], [3.367, 7.132, 19.27], [-0.126, 8.46, 25.394], [7.954, 9.002, 15.332], [6.699, -0.479, 20.373], [6.868, 8.463, 25.394], [3.726, 2.427, 18.081], [1.637, 3.848, 23.564], [-0.122, 6.019, 24.812], [6.746, 0.426, 22.243], [6.893, 4.835, 23.065], [-0.019, 2.922, 22.02], [0.027, 9.565, 15.477], [3.616, 2.79, 14.984], [5.127, 8.943, 23.533], [1.892, 1.472, 18.302], [8.59, 0.439, 20.503], [-0.221, 4.33, 19.201], [8.636, 6.762, 20.805], [5.111, 1.936, 22.468], [1.624, 7.274, 24.674], [6.408, -0.314, 18.352], [0.758, 7.282, 18.876], [-0.021, 0.396, 22.181], [8.631, 6.367, 22.867], [8.622, 8.938, 23.548], [1.605, 6.822, 20.769], [5.332, 1.108, 16.292], [-0.164, 5.514, 21.069], [3.686, 4.936, 17.058], [2.148, 4.59, 13.017], [10.093, 5.836, 15.637], [8.492, 5.5, 19.104], [0.909, 2.957, 14.428], [6.177, 4.014, 15.664], [5.152, 1.256, 18.098], [3.681, -0.008, 18.425], [4.429, 4.261, 15.581], [7.528, 8.285, 17.651], [1.423, 2.946, 11.869], [2.553, 7.123, 12.922], [7.653, 2.845, 14.368], [9.364, 7.236, 16.766], [5.55, 7.995, 15.606], [6.894, 5.607, 21.216], [1.844, 1.116, 20.38], [0.515, 1.318, 14.796], [1.956, 7.559, 16.534], [3.35, 7.808, 14.858], [8.89, 4.639, 15.204], [3.247, 9.901, 14.631], [4.044, 5.534, 14.429], [9.249, 1.47, 15.05]]}, "notes_on_the_results": {"known_limit": "Where our DFT code holds a lanthanide's 4f shell in the core, it uses pslibrary's PAW files with an added f projector. That projector was set by agreement with VASP, so a repeat in VASP isn't wholly independent. "}, "run_times": ["melt and quench of 2 cells with the learned potential PET-MAD, 64 runs (170 atoms): 2,054 to 5,430 s each on 4 vCPUs (AMD EPYC, Intel Xeon).", "r²SCAN relaxation in our DFT code, 128 runs (170 atoms): 115 to 960 s each on 16 vCPUs (AMD EPYC, Intel Xeon).", "HSE06 single point in our DFT code, 4 runs (170 atoms): 704 to 1,156 s each on 16 vCPUs (AMD EPYC, Intel Xeon)."]}